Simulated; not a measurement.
{"series": "A free film of a compound in the phase tetragonal (P4₂/nmc) with (001) faces, 6 layers of cations thick, at its crystal's own lattice, with 1 × (HCl taken up) on each face of the cell", "what_changes": "the compound", "about": "These values are gathered from the members' own records, and the series may have further members that aren't given here. A pair of members is compared in the methods that have both. The methods disagree on it if two put it in opposite orders, each by more than any stated margin, and it's otherwise too close to tell if one is within that margin. Signs are counted likewise. A percentage is null where the mean size is within the margin. Agreement between methods doesn't show that they're right.", "quantities": [{"quantity": "the film's energy over the compound's usual crystal, against free HCl at 0 K, in meV per cation", "methods_and_checks": ["Single points, in VASP unless another code is named, on r²SCAN+rVV10 structures that the learned potential PET-MAD searched, at 0 K with static nuclei. One-shot HSE06 is HSE06's energy and levels on r²SCAN+rVV10's orbitals, without self-consistency. It hasn't been checked against measurements. A search with twice the effort, from another seed, found a lower form, by over 0.02 J/m², in 3 of 34 films with an ending or moved ions that keep their phase. The largest gain was 0.09 J/m², or 8% of their mean surface energy. The records give the forms so found, but a film with no such start may have missed as much."], "members": [{"member": "HfO2", "note": "It has left its phase, as it was cut, and its middle fits the monoclinic (P2₁/c) crystal. The bare film that its change counts from is only metastable, 0.19 J/m² over one that has left the phase, in r²SCAN+rVV10.", "r²SCAN+rVV10": 223.6, "r²SCAN": 192.4, "PBEsol": 179.2, "LDA": 167.1, "one-shot HSE06": 169.6, "HSE06": 167.7}, {"member": "ZrO2", "note": "It has left its phase, as it was cut, and its middle fits the monoclinic (P2₁/c) crystal. The bare film that its change counts from is only metastable, 0.03 J/m² over one that has left the phase, in r²SCAN+rVV10.", "r²SCAN+rVV10": 201.9, "r²SCAN": 176.8, "PBEsol": 143.1, "LDA": 118.8, "one-shot HSE06": 159.8, "HSE06": 159.2}, {"member": "Hf0.5Zr0.5O2", "note": "It has left its phase, as it was cut, and its middle fits the monoclinic (P2₁/c) crystal. The bare film that its change counts from is only metastable, 0.13 J/m² over one that has left the phase, in r²SCAN+rVV10.", "r²SCAN+rVV10": 203.5, "r²SCAN": 173.6, "PBEsol": 162.9, "LDA": 153.5, "one-shot HSE06": 153.1, "HSE06": 152.4}], "agreement": {"margin": 3.0, "all methods": {"on_each_member's_sign": {"agree": 3, "disagree": 0}, "on_each_pair's_order": {"agree": 2, "disagree": 1}}, "r²SCAN against r²SCAN+rVV10": {"on_each_member's_sign": {"agree": 3, "disagree": 0}, "on_each_pair's_order": {"agree": 2, "disagree": 0, "too_close_to_tell": 1}, "mean_difference": -28.7, "mean_absolute_difference_as_percent_of_the_mean_size": 13.7, "mean_absolute_difference_in_changes_between_members_as_percent_of_their_mean_size": 28.1}, "PBEsol against r²SCAN+rVV10": {"on_each_member's_sign": {"agree": 3, "disagree": 0}, "on_each_pair's_order": {"agree": 2, "disagree": 0, "too_close_to_tell": 1}, "mean_difference": -47.9, "mean_absolute_difference_as_percent_of_the_mean_size": 22.9, "mean_absolute_difference_in_changes_between_members_as_percent_of_their_mean_size": 83.9}, "LDA against r²SCAN+rVV10": {"on_each_member's_sign": {"agree": 3, "disagree": 0}, "on_each_pair's_order": {"agree": 2, "disagree": 0, "too_close_to_tell": 1}, "mean_difference": -63.2, "mean_absolute_difference_as_percent_of_the_mean_size": 30.1, "mean_absolute_difference_in_changes_between_members_as_percent_of_their_mean_size": 152.5}, "one-shot HSE06 against r²SCAN+rVV10": {"on_each_member's_sign": {"agree": 3, "disagree": 0}, "on_each_pair's_order": {"agree": 2, "disagree": 0, "too_close_to_tell": 1}, "mean_difference": -48.8, "mean_absolute_difference_as_percent_of_the_mean_size": 23.3, "mean_absolute_difference_in_changes_between_members_as_percent_of_their_mean_size": 54.8}, "HSE06 against r²SCAN+rVV10": {"on_each_member's_sign": {"agree": 3, "disagree": 0}, "on_each_pair's_order": {"agree": 2, "disagree": 0, "too_close_to_tell": 1}, "mean_difference": -49.9, "mean_absolute_difference_as_percent_of_the_mean_size": 23.8, "mean_absolute_difference_in_changes_between_members_as_percent_of_their_mean_size": 60.8}}}, {"quantity": "the film's gap, in eV", "methods_and_checks": ["Single points, in VASP unless another code is named, on r²SCAN+rVV10 structures that the learned potential PET-MAD searched, at 0 K with static nuclei. One-shot HSE06 is HSE06's energy and levels on r²SCAN+rVV10's orbitals, without self-consistency. The crystals' ionisation energies in HSE06, one-shot or self-consistent, against 9 from photoemission on oxides and GaN: 7% off on average (our mark is 10%), and 3 are too large in size; the changes between them are 71% off (mark 50%), and 24 of 27 go the right way. This missed our marks. A search with twice the effort, from another seed, found a lower form, by over 0.02 J/m², in 3 of 34 films with an ending or moved ions that keep their phase. The largest gain was 0.09 J/m², or 8% of their mean surface energy. The records give the forms so found, but a film with no such start may have missed as much. With hydrogen on the faces, the levels depend on which of several nearly tied arrangements is lowest. In 33 of our first 94 watered films with several forms, those within 0.1 eV of each other differed by over 0.5 eV in the vacuum's step, and by up to 1.9 eV, or 30% of an ionisation energy. One-shot gaps are wider than self-consistent ones by 10% in TiO2, 32% in CeO2, and within 5% of them in our other compounds that had both."], "members": [{"member": "HfO2", "note": "It has left its phase, as it was cut, and its middle fits the monoclinic (P2₁/c) crystal. The bare film that its change counts from is only metastable, 0.19 J/m² over one that has left the phase, in r²SCAN+rVV10.", "r²SCAN+rVV10": 4.15, "one-shot HSE06": 5.32, "HSE06": 5.18}, {"member": "ZrO2", "note": "It has left its phase, as it was cut, and its middle fits the monoclinic (P2₁/c) crystal. The bare film that its change counts from is only metastable, 0.03 J/m² over one that has left the phase, in r²SCAN+rVV10.", "r²SCAN+rVV10": 3.81, "one-shot HSE06": 4.95, "HSE06": 4.83}, {"member": "Hf0.5Zr0.5O2", "note": "It has left its phase, as it was cut, and its middle fits the monoclinic (P2₁/c) crystal. The bare film that its change counts from is only metastable, 0.13 J/m² over one that has left the phase, in r²SCAN+rVV10.", "r²SCAN+rVV10": 3.93, "one-shot HSE06": 5.08, "HSE06": 4.94}], "agreement": {"margin": 0.05, "all methods": {"on_each_member's_sign": {"agree": 3, "disagree": 0}, "on_each_pair's_order": {"agree": 3, "disagree": 0}}, "one-shot HSE06 against r²SCAN+rVV10": {"on_each_member's_sign": {"agree": 3, "disagree": 0}, "on_each_pair's_order": {"agree": 3, "disagree": 0}, "mean_difference": 1.15, "mean_absolute_difference_as_percent_of_the_mean_size": 29.1, "mean_absolute_difference_in_changes_between_members_as_percent_of_their_mean_size": 8.8}, "HSE06 against r²SCAN+rVV10": {"on_each_member's_sign": {"agree": 3, "disagree": 0}, "on_each_pair's_order": {"agree": 3, "disagree": 0}, "mean_difference": 1.02, "mean_absolute_difference_as_percent_of_the_mean_size": 25.7, "mean_absolute_difference_in_changes_between_members_as_percent_of_their_mean_size": 5.9}}}, {"quantity": "the energy of the change from the bare film, against free HCl at 0 K, in eV for each (HCl taken up)", "methods_and_checks": ["Single points, in VASP unless another code is named, on r²SCAN+rVV10 structures that the learned potential PET-MAD searched, at 0 K with static nuclei. One-shot HSE06 is HSE06's energy and levels on r²SCAN+rVV10's orbitals, without self-consistency. It hasn't been checked against measurements. A search with twice the effort, from another seed, found a lower form, by over 0.02 J/m², in 3 of 34 films with an ending or moved ions that keep their phase. The largest gain was 0.09 J/m², or 8% of their mean surface energy. The records give the forms so found, but a film with no such start may have missed as much."], "members": [{"member": "HfO2", "note": "It has left its phase, as it was cut, and its middle fits the monoclinic (P2₁/c) crystal. The bare film that its change counts from is only metastable, 0.19 J/m² over one that has left the phase, in r²SCAN+rVV10.", "r²SCAN+rVV10": -2.241, "r²SCAN": -2.088, "PBEsol": -2.024, "LDA": -2.459, "one-shot HSE06": -2.03, "HSE06": -2.031}, {"member": "ZrO2", "note": "It has left its phase, as it was cut, and its middle fits the monoclinic (P2₁/c) crystal. The bare film that its change counts from is only metastable, 0.03 J/m² over one that has left the phase, in r²SCAN+rVV10.", "r²SCAN+rVV10": -1.814, "r²SCAN": -1.651, "PBEsol": -1.797, "LDA": -2.3, "one-shot HSE06": -1.668, "HSE06": -1.67}, {"member": "Hf0.5Zr0.5O2", "note": "It has left its phase, as it was cut, and its middle fits the monoclinic (P2₁/c) crystal. The bare film that its change counts from is only metastable, 0.13 J/m² over one that has left the phase, in r²SCAN+rVV10.", "r²SCAN+rVV10": -2.07, "r²SCAN": -1.923, "PBEsol": -1.894, "LDA": -2.312, "one-shot HSE06": -1.911, "HSE06": -1.909}], "agreement": {"margin": 0.03, "all methods": {"on_each_member's_sign": {"agree": 3, "disagree": 0}, "on_each_pair's_order": {"agree": 2, "disagree": 0, "too_close_to_tell": 1}}, "r²SCAN against r²SCAN+rVV10": {"on_each_member's_sign": {"agree": 3, "disagree": 0}, "on_each_pair's_order": {"agree": 3, "disagree": 0}, "mean_difference": 0.154, "mean_absolute_difference_as_percent_of_the_mean_size": 7.6, "mean_absolute_difference_in_changes_between_members_as_percent_of_their_mean_size": 3.7}, "PBEsol against r²SCAN+rVV10": {"on_each_member's_sign": {"agree": 3, "disagree": 0}, "on_each_pair's_order": {"agree": 3, "disagree": 0}, "mean_difference": 0.137, "mean_absolute_difference_as_percent_of_the_mean_size": 6.7, "mean_absolute_difference_in_changes_between_members_as_percent_of_their_mean_size": 46.8}, "LDA against r²SCAN+rVV10": {"on_each_member's_sign": {"agree": 3, "disagree": 0}, "on_each_pair's_order": {"agree": 2, "disagree": 0, "too_close_to_tell": 1}, "mean_difference": -0.315, "mean_absolute_difference_as_percent_of_the_mean_size": 15.4, "mean_absolute_difference_in_changes_between_members_as_percent_of_their_mean_size": 62.8}, "one-shot HSE06 against r²SCAN+rVV10": {"on_each_member's_sign": {"agree": 3, "disagree": 0}, "on_each_pair's_order": {"agree": 3, "disagree": 0}, "mean_difference": 0.172, "mean_absolute_difference_as_percent_of_the_mean_size": 8.4, "mean_absolute_difference_in_changes_between_members_as_percent_of_their_mean_size": 15.2}, "HSE06 against r²SCAN+rVV10": {"on_each_member's_sign": {"agree": 3, "disagree": 0}, "on_each_pair's_order": {"agree": 3, "disagree": 0}, "mean_difference": 0.172, "mean_absolute_difference_as_percent_of_the_mean_size": 8.4, "mean_absolute_difference_in_changes_between_members_as_percent_of_their_mean_size": 15.5}}}]}